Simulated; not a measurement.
{"formula": "RhPtSb", "space_group": "F-43m", "property": "band gap", "method": {"name": "HSE06, without phonons or spin–orbit coupling", "program": "our DFT code", "known_error": "In our tests HSE06 closed several narrow gaps, of up to 0.3 eV, and an optical one of 0.75 eV. A zero can also be false where the real crystal has a lower symmetry."}, "values": {"band_gap_eV": 0.0, "band_gap_with_spin_orbit_eV": null}, "structure": {"cell": {"a": 6.071}, "sites": [["Rh", "4a", 0, 0, 0], ["Pt", "4b", 0.5, 0.5, 0.5], ["Sb", "4c", 0.25, 0.25, 0.25]], "relaxed_in": "r²SCAN", "starting_structure": "a calculated one from the Open Quantum Materials Database"}, "ground_state": {"method": "r²SCAN", "program": "our DFT code", "energy_above_hull_meV_per_atom": 68, "band_gap_eV": 0.0, "band_gap_with_spin_orbit_eV": 0.0, "magnetic_order": "none"}, "repeats": [{"of": "relaxation and ground state", "report": ["Where the record gives no value, any figure that this repeat has for it isn't a value either.", "VASP relaxed RhPtSb again in r²SCAN, from our DFT code's structure but with its own starting spins, with VASP's own PAW files and energies of the elements. Our DFT code's values are in brackets.", "It has space group F-43m, with a = 6.074 Å (6.071 Å).", "Formation energy: −0.293 eV per atom (−0.300).", "Volume: 18.67 Å³ per atom (18.64).", "Gap in HSE06: 0.00 eV (0.00).", "Gap in r²SCAN: 0.00 eV (0.00)."], "run_times": {"this_calculation": ["The learned potential PET-OMat, finite-difference Hessian to precondition DFT's relaxation, 3 runs (3 atoms): 11 s each on 4 vCPUs (AMD EPYC), summing to 33 s.", "Our DFT code, HSE06 single point with band energies (3 atoms, 4×4×4 k-mesh, bands at 3 k-points): 7 s on 16 vCPUs (Intel Xeon)."]}}], "notes_on_the_results": {"notes": ["HSE06 with spin–orbit coupling wasn't run, since so plain a metal would have no gap with it either."]}, "run_times": {"this_property": ["Our DFT code, HSE06 single point with band energies (3 atoms, 7×7×7 k-mesh, bands at 3 k-points): 10 s on 16 vCPUs (AMD EPYC)."]}}